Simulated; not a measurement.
{"formula": "La3AcH8", "space_group": "Pm-3m", "property": "band gap", "method": {"name": "HSE06, without phonons or spin–orbit coupling, but for the values that name the coupling", "program": "dft", "known_error": "In our tests HSE06 closed several narrow gaps, of up to 0.3 eV, and an optical one of 0.75 eV. A zero can also be false where the real crystal has a lower symmetry."}, "structure": {"cell": {"a": 5.728}, "sites": [["La", "3c", 0, 0.5, 0.5], ["Ac", "1a", 0, 0, 0], ["H", "8g", 0.2565, 0.2565, 0.2565]], "relaxed_in": "r²SCAN", "starting_structure": "a calculated one from the Alexandria database"}, "values": {"band_gap_eV": 0.0, "band_gap_with_spin_orbit_eV": 0.0}, "ground_state": {"method": "r²SCAN", "program": "dft", "energy_above_hull_meV_per_atom": 3, "band_gap_eV": 0.0, "band_gap_with_spin_orbit_eV": 0.0, "magnetic_order": "none"}, "notes_on_the_results": {"notes": ["When HSE06 is made self-consistent with spin–orbit coupling, there is still no gap."]}, "run_times": {"this_property": ["HSE06 single point with band energies (12 atoms, 5×5×5 k-mesh, bands at 3 k-points): 31 s on 16 vCPUs (Intel Xeon).", "r²SCAN+SOC single point with band energies (12 atoms, 128 k-points, with a search for the band edges over many further k-points): 45 s on 16 vCPUs (Intel Xeon).", "HSE06+SOC single point with band energies (12 atoms, 5×5×5 k-mesh, bands at 1 k-point): 60 min on 32 vCPUs (Intel Xeon).", "Together these used 33 vCPU-hours."]}}